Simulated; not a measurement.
{"formula": "Mg14NbZn", "space_group": "P-6m2", "property": "magnetic moments under pressure", "method": {"name": "r²SCAN, from cells of slightly less and more volume with the shape and atoms relaxed, at 0 K", "program": "dft", "known_error": "In our tests of r²SCAN on three strongly magnetic metals, the net moment's fall with pressure was within 12% of the measured one in two of them, but three times too small in YFe₂, and in 29 crystals whose d ln m/d ln V was 1 or more, another meta-GGA found no magnetic order in half, and typically differed by a factor of two in the rest."}, "notes": ["The remaining notes are on the crystal's structure and ground state.", "A non-collinear magnetic order, of which none was calculated, may be lower."], "caution": "The crystal's structure or ground state is in some doubt; see the notes after the results.", "structure": {"cell": {"a": 6.274, "c": 10.003}, "sites": [["Mg", "2g", 0, 0, 0.2456], ["Mg", "3j", 0.8307, 0.1693, 0], ["Mg", "3k", 0.8345, 0.1655, 0.5], ["Mg", "6n", 0.4938, 0.5062, 0.2508], ["Nb", "1c", "1/3", "2/3", 0], ["Zn", "1d", "1/3", "2/3", 0.5]], "relaxed_in": "r²SCAN", "starting_structure": "a calculated one from the Alexandria database"}, "values": {"log_moment_slope_with_log_volume": 4.98, "hydrostatic_bulk_modulus_GPa": 43.1}, "ground_state": {"method": "r²SCAN", "program": "dft", "energy_above_hull_meV_per_atom": 89, "magnetic_order": "antiferromagnetic"}, "notes_on_the_results": {"notes": ["With 2% less and more volume (steps of 0.02 in ln V), and the shape and atoms relaxed, in the same magnetic order, the pressure changes by +0.90 and −0.83 GPa, which is a bulk modulus of 43.1 GPa. Each 1% of volume changes a by 0.35% and c by 0.30%.", "The integral of the spin density's size, which is 0.17 μB per atom, changes by −10.47% when squeezed and by +9.44% when stretched, so d ln m/d ln V is 4.98.", "The remaining notes are on the crystal's structure and ground state.", "Only some starts reach its moments, and DFT often gives such a metal moments that the real one lacks, so this one's may not be real.", "In its magnetic order, a distortion shifts atoms by up to 0.01 Å, which is averaged out in the structure that is given."]}, "run_times": {"this_property": ["r²SCAN relaxation in a fixed cell, 8 runs (32 atoms, 135 k-points, spin-polarised): from 2.0 min to 4.2 min (both of those: 3 steps) on 16 vCPUs (Intel Xeon), summing to 23 min."]}}